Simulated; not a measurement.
{"formula": "RbKSnSe2S", "space_group": "P-1", "property": "Bader charges", "method": {"name": "r²SCAN+rVV10, with Bader's analysis of the density", "program": "our DFT code", "known_error": "In our tests on over 100 crystals, our DFT code's and VASP's mean charges of an element differed by 0.01 e in the median, and by about 0.3 e at most, in perchlorates, where our DFT code's match a calculation with all the electrons."}, "notes": ["A Bader charge is not an oxidation state: in a salt it's usually smaller, and in an alloy it also counts how the atoms share the space.", "Our own script averages the atoms' charges, and gives any maximum of the density on a bond between two like atoms of a non-metal or metalloid to those atoms.", "The values leave out spin–orbit coupling.", "The remaining notes are on the crystal's structure and ground state.", "The gap in r²SCAN+rVV10 is typically 20 to 30% too narrow, by our tests."], "structure": {"cell": {"a": 6.935, "b": 7.73, "c": 8.515, "alpha": 76.69, "beta": 73.44, "gamma": 66.93}, "sites": [["Rb", "2i", 0.1527, 0.4526, 0.1847], ["K", "2i", 0.4001, 0.7999, 0.3742], ["Sn", "2i", 0.1433, 0.9379, 0.8101], ["Se", "2i", 0.136, 0.1861, 0.5683], ["Se", "2i", 0.3455, 0.6025, 0.7708], ["S", "2i", 0.2255, 0.0359, 0.035]], "relaxed_in": "r²SCAN+rVV10", "starting_structure": "a calculated one from the Open Quantum Materials Database"}, "values": {"mean_charges_e": {"Rb": 0.82, "K": 0.82, "Sn": 1.39, "Se": -1.01, "S": -1.0}, "mean_basin_volumes_Å3": {"Rb": 29.6, "K": 22.6, "Sn": 20.4, "Se": 45.1, "S": 36.6}}, "ground_state": {"method": "r²SCAN+rVV10", "program": "our DFT code", "energy_above_hull_meV_per_atom": 1, "magnetic_order": "none"}, "run_times": {"this_property": ["Our DFT code, r²SCAN+rVV10 single point with Bader charges (12 atoms, 120 k-points): 23 s on 16 vCPUs (Intel Xeon)."]}}